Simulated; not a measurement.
{"formula": "CsKGeSe2S", "space_group": "C2/m", "property": "Bader charges", "method": {"name": "r²SCAN+rVV10, with Bader's analysis of the density", "program": "our DFT code", "known_error": "In our tests on over 100 crystals, our DFT code's and VASP's mean charges of an element differed by 0.01 e in the median, and by about 0.3 e at most, in perchlorates, where our DFT code's match a calculation with all the electrons."}, "notes": ["A Bader charge is not an oxidation state: in a salt it's usually smaller, and in an alloy it also counts how the atoms share the space.", "Our own script averages the atoms' charges, and gives any maximum of the density on a bond between two like atoms of a non-metal or metalloid to those atoms.", "The remaining notes are on the crystal's structure and ground state.", "The gap in r²SCAN+rVV10 is typically 20 to 30% too narrow, by our tests."], "structure": {"cell": {"a": 13.988, "b": 7.047, "c": 10.175, "beta": 128.3}, "sites": [["Cs", "4i", 0.2077, 0, 0.8279], ["K", "4i", 0.4171, 0, 0.6437], ["Ge", "4i", 0.1211, 0, 0.1871], ["Se", "4i", 0.1164, 0, 0.4081], ["Se", "4i", 0.311, 0, 0.2542], ["S", "4g", 0, 0.2389, 0]], "relaxed_in": "r²SCAN+rVV10", "starting_structure": "a calculated one from the Open Quantum Materials Database"}, "values": {"mean_charges_e": {"Cs": 0.8, "K": 0.83, "Ge": 1.2, "Se": -0.94, "S": -0.94}, "mean_basin_volumes_Å3": {"Cs": 39.0, "K": 22.8, "Ge": 14.9, "Se": 43.0, "S": 34.0}}, "ground_state": {"method": "r²SCAN+rVV10", "program": "our DFT code", "energy_above_hull_meV_per_atom": 5, "magnetic_order": "none"}, "run_times": {"this_property": ["Our DFT code, r²SCAN+rVV10 single point with Bader charges (12 atoms, 108 k-points): 17 s on 16 vCPUs (Intel Xeon)."]}}